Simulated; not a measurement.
{"material": "amorphous SiO₂/largely crystalline HfO₂ with an oxide layer of 75% Th and 25% Mg", "family": "dipole layers between amorphous silica and largely crystalline hafnia", "design": {"dopant": "Th", "codopant": "Mg", "share": 25}, "added_cations_1e14_per_cm2": {"Mg": 1.81, "Th": 5.44}, "method": "Learned potentials made this structure. NEP89 quenched the two films, and PET-MAD relaxed them, and then, with every mass set to 25 u, melted the middle of the stack at 5000 K, held it at 3200 K for 4.5 ps, cooled it to 1400 K in 9 ps and then to 100 K, and relaxed it. r²SCAN at 500 eV (PAW, Γ point, dipole correction) then relaxed it for up to 12 steps, towards 0.12 eV/Å. Atoms tagged 0 stayed where the potentials put them, and those tagged 2 moved as one body. The undoped stacks' and crystalline oxides' values were calculated beforehand in the DFT code, with the same PAW files. A threshold shift is the vacuum step of a blank, which is the same stack with a layer of HfO₂, less this stack's.", "check_against_measurements": "This method missed its check: for six elements, differences between mean shifts were 0.32 V off, where 0.25 was allowed and predicting no change gives 0.44. That supports a large change's direction, and not its size. The other quantities are unchecked. No measured shift was compared for Th.", "limits": "There is no silicon channel, gate metal or fixed charge, and the layer was put at the interface by hand. The potentials have no explicit long-range electrostatics. PET-MAD's energies favour large dipoles more than r²SCAN's do, so it probably exaggerates differences between layers. The slab's free faces can set its gap. The melt's height is fixed by an assumed volume for each oxide, which the added thickness mostly repeats.", "note": "This is one small glass. Its step scatters from glass to glass by 0.6 to 1.2 V, depending on the layer, so only the mean of many is a prediction. A state's shares are as the DFT code divides it among the atoms, and another division would give other shares.", "zero_of_the_shifts": "The blank only adds HfO₂ to HfO₂, which should shift nothing, yet its vacuum step lies 0.26 ± 0.05 V from that of the stack with no layer, for an unknown cause. So the zero of these shifts is unsure by about that much, and those from the blank were mostly more negative than the measured ones.", "threshold_shift_of_all_cells_V": {"mean": -0.426, "standard_error": 0.066, "cells": 126, "mean_from_the_stack_with_no_layer": -0.151}, "r2SCAN": {"vacuum_step_hafnia_less_silica_eV": -1.929, "slab_gap_eV": 3.648, "highest_filled_state_shares": {"O": 0.94, "Si": 0.03, "Hf": 0.0, "Mg": 0.01, "Th": 0.02}, "lowest_empty_state_shares": {"O": 0.4, "Si": 0.0, "Hf": 0.6, "Mg": 0.0, "Th": 0.0}, "threshold_shift_V": -0.457, "largest_force_left_eV_per_angstrom": 0.095, "dopants": {"Mg": {"effective_coordination_number": 3.91, "oxygen_bond_angstrom": 2.012, "share_of_its_oxygens_on_Si": 0.62, "share_of_its_oxygens_on_Hf": 0.25}, "Th": {"effective_coordination_number": 5.59, "oxygen_bond_angstrom": 2.335, "share_of_its_oxygens_on_Si": 0.53, "share_of_its_oxygens_on_Hf": 0.53}}, "Si_O_Si_bridges": 39, "oxygens_on_one_Si": 18, "O_O_bonds": 0}, "structure_from_the_learned_potentials": {"cell_angstrom": [10.5, 10.5, 29.0], "elements": "O Si Si Si O O O Si O O O Si Si O Si O Si Si Si O Si O O Si O O O Si Si O O O O O Si O O Si O O Si O O O O Si O O Si O O O O Si O Si O O O Si Si O O Si O O O O O O O O Hf O O Hf O O O O Hf O O Hf Hf O Hf O O O Hf O Hf O O O O O Hf O Hf O O O Hf O O Hf O O Hf Hf O O Hf O O O O Hf Hf O O O O Hf O Hf O O Hf O O O Hf O O O Hf O Hf O O Hf O O O O Mg Th O Th O Th Mg Th O O O Th O O O O O Th", "tags": "1110001111100100011011100101100111000101100000110010101100000111001000012121221112122112221111122121211122121111212222112211112222121122222211211111111111111111111111", "positions_angstrom": [[4.275, 1.063, 13.551], [3.498, 4.516, 11.242], [6.723, 6.995, 8.959], [1.159, 3.825, 5.843], [6.919, 7.622, 5.858], [6.469, 1.469, 6.08], [9.977, 4.556, 9.903], [7.942, 2.607, 12.025], [4.985, 0.522, 15.896], [7.073, 10.192, 14.246], [3.793, 8.53, 10.994], [8.874, 3.632, 6.168], [10.361, 4.846, 8.343], [3.396, 9.309, 14.637], [3.841, 4.795, 5.646], [1.033, 4.197, 7.429], [7.846, 0.888, 6.757], [8.242, 0.688, 9.894], [3.374, 9.875, 10.13], [4.77, 3.497, 5.247], [8.779, 5.379, 10.712], [9.885, 0.778, 9.954], [0.821, 7.155, 14.628], [8.081, 8.376, 6.742], [1.217, 0.791, 8.079], [8.267, 4.211, 11.751], [1.856, 8.238, 7.26], [0.182, 8.538, 15.283], [0.568, 10.428, 9.27], [8.982, 2.022, 6.461], [10.392, 9.069, 8.712], [2.031, 4.919, 11.804], [5.953, 7.677, 10.153], [9.087, 6.565, 11.794], [2.26, 1.358, 6.977], [3.602, 4.779, 7.246], [3.718, 9.927, 8.47], [4.061, 4.521, 15.468], [2.317, 4.683, 5.054], [7.585, 2.02, 10.55], [3.418, 1.581, 12.171], [7.567, 8.204, 8.302], [1.594, 2.268, 5.828], [10.159, 4.002, 5.216], [4.715, 6.122, 5.325], [6.066, 3.047, 6.13], [1.894, 1.333, 12.43], [7.842, 9.915, 10.814], [0.318, 7.854, 7.736], [0.245, 6.421, 8.509], [1.754, 9.95, 10.251], [8.157, 9.908, 6.201], [2.441, 4.53, 15.216], [4.162, 3.597, 8.188], [8.933, 1.581, 12.753], [4.951, 7.428, 11.376], [7.372, 3.883, 5.606], [3.384, 2.216, 7.789], [7.768, 0.681, 8.343], [3.17, 9.232, 7.094], [5.41, 7.195, 6.335], [3.811, 4.076, 9.684], [7.659, 5.825, 9.601], [3.582, 0.376, 14.966], [5.585, 6.609, 7.85], [2.811, 0.039, 6.2], [3.985, 0.688, 10.889], [9.612, 7.793, 6.615], [8.996, 4.578, 7.491], [4.389, 8.449, 6.403], [5.712, 3.369, 7.702], [5.948, 7.638, 12.655], [4.21, 0.058, 23.517], [2.135, 5.259, 20.128], [5.682, 0.059, 22.132], [2.784, 10.478, 19.799], [2.917, 8.815, 23.89], [8.202, 7.057, 21.938], [3.948, 1.487, 19.108], [6.998, 8.78, 20.366], [3.177, 3.42, 19.74], [8.205, 3.558, 21.939], [9.253, 9.148, 19.201], [4.21, 3.558, 23.52], [6.794, 5.311, 22.424], [4.609, 5.616, 14.374], [0.756, 5.288, 18.364], [5.677, 7.059, 22.13], [0.111, 1.808, 23.94], [0.11, 8.81, 23.943], [0.403, 1.983, 18.602], [10.115, 6.79, 19.101], [8.231, 3.438, 19.865], [6.862, 1.856, 20.231], [6.955, 5.165, 16.048], [2.956, 0.059, 21.932], [5.358, 8.807, 23.945], [1.584, 8.722, 20.256], [9.462, 3.558, 23.52], [2.364, 1.204, 15.528], [1.543, 5.313, 22.418], [1.749, 1.921, 20.321], [10.094, 3.922, 19.334], [4.866, 6.406, 19.346], [1.547, 1.81, 22.417], [0.426, 7.062, 22.127], [4.944, 3.815, 18.888], [6.797, 1.808, 22.425], [6.643, 2.862, 13.015], [9.281, 1.536, 19.631], [6.242, 1.504, 14.429], [8.246, 7.246, 19.776], [5.682, 3.559, 22.133], [7.387, 5.335, 20.184], [1.546, 8.811, 22.416], [0.431, 0.06, 22.127], [0.108, 5.31, 23.943], [5.355, 5.31, 23.946], [2.021, 7.038, 18.049], [5.974, 5.468, 17.982], [9.46, 7.059, 23.52], [8.208, 0.052, 21.94], [8.829, 4.66, 14.357], [5.23, 7.917, 16.402], [10.153, 2.373, 16.836], [7.89, 0.026, 19.777], [2.954, 3.561, 21.936], [9.464, 0.056, 23.519], [8.168, 5.311, 23.894], [8.171, 1.811, 23.895], [0.481, 8.62, 18.245], [2.914, 5.315, 23.889], [4.853, 3.121, 15.586], [1.202, 0.084, 18.474], [6.795, 8.809, 22.423], [2.95, 7.068, 21.934], [0.429, 3.561, 22.128], [2.918, 1.812, 23.889], [4.207, 7.061, 23.518], [5.358, 1.808, 23.946], [3.215, 7.238, 19.783], [6.985, 0.058, 17.988], [8.168, 8.808, 23.896], [8.681, 3.85, 16.188], [3.918, 3.141, 12.035], [0.439, 3.069, 14.188], [4.458, 5.857, 11.465], [7.443, 3.726, 18.034], [1.448, 2.864, 15.852], [5.694, 1.96, 17.687], [7.834, 7.539, 14.496], [7.171, 8.793, 16.346], [10.139, 9.543, 14.114], [0.578, 5.034, 13.554], [0.259, 1.244, 13.413], [3.22, 7.46, 15.75], [10.295, 5.033, 16.681], [1.931, 3.449, 18.108], [7.318, 7.08, 18.041], [6.841, 5.591, 13.81], [1.404, 8.921, 16.353], [9.585, 8.427, 16.548], [4.231, 5.389, 16.864], [3.952, 9.037, 19.249], [7.391, 2.183, 15.868], [8.175, 8.9, 12.709]]}, "structure_after_r2SCAN": {"cell_angstrom": [10.5, 10.5, 29.0], "elements": "O Si Si Si O O O Si O O O Si Si O Si O Si Si Si O Si O O Si O O O Si Si O O O O O Si O O Si O O Si O O O O Si O O Si O O O O Si O Si O O O Si Si O O Si O O O O O O O O Hf O O Hf O O O O Hf O O Hf Hf O Hf O O O Hf O Hf O O O O O Hf O Hf O O O Hf O O Hf O O Hf Hf O O Hf O O O O Hf Hf O O O O Hf O Hf O O Hf O O O Hf O O O Hf O Hf O O Hf O O O O Mg Th O Th O Th Mg Th O O O Th O O O O O Th", "tags": "1110001111100100011011100101100111000101100000110010101100000111001000012121221112122112221111122121211122121111212222112211112222121122222211211111111111111111111111", "positions_angstrom": [[4.45, 1.08, 13.397], [3.436, 4.53, 11.21], [6.728, 6.988, 8.933], [1.159, 3.825, 5.843], [6.919, 7.622, 5.858], [6.469, 1.469, 6.08], [9.985, 4.518, 9.888], [7.826, 2.741, 11.91], [5.328, 0.438, 15.613], [7.31, 10.024, 14.048], [3.824, 8.549, 10.956], [8.874, 3.632, 6.168], [10.361, 4.846, 8.343], [3.618, 9.309, 14.444], [3.841, 4.795, 5.646], [1.033, 4.197, 7.429], [7.846, 0.888, 6.757], [8.238, 0.728, 9.88], [3.374, 9.892, 10.112], [4.77, 3.497, 5.247], [8.784, 5.396, 10.6], [9.891, 0.757, 9.997], [0.928, 7.194, 14.406], [8.081, 8.376, 6.742], [1.217, 0.791, 8.079], [8.198, 4.317, 11.67], [1.856, 8.238, 7.26], [0.319, 8.597, 15.032], [0.574, 10.426, 9.268], [8.982, 2.022, 6.461], [10.392, 9.069, 8.712], [1.967, 4.929, 11.736], [6.026, 7.633, 10.189], [9.123, 6.642, 11.57], [2.26, 1.358, 6.977], [3.602, 4.779, 7.246], [3.718, 9.927, 8.47], [4.022, 4.47, 15.39], [2.317, 4.683, 5.054], [7.649, 2.142, 10.425], [3.434, 1.59, 12.134], [7.567, 8.204, 8.302], [1.594, 2.268, 5.828], [10.159, 4.002, 5.216], [4.715, 6.122, 5.325], [6.066, 3.047, 6.13], [1.937, 1.269, 12.489], [7.738, 10.013, 10.798], [0.318, 7.854, 7.736], [0.245, 6.421, 8.509], [1.752, 9.937, 10.25], [8.157, 9.908, 6.201], [2.421, 4.385, 15.094], [4.162, 3.597, 8.188], [8.65, 1.67, 12.805], [4.942, 7.42, 11.352], [7.372, 3.883, 5.606], [3.384, 2.216, 7.789], [7.768, 0.681, 8.343], [3.17, 9.232, 7.094], [5.41, 7.195, 6.335], [3.793, 4.074, 9.672], [7.666, 5.784, 9.484], [3.849, 0.358, 14.81], [5.585, 6.609, 7.85], [2.811, 0.039, 6.2], [3.97, 0.73, 10.819], [9.612, 7.793, 6.615], [8.996, 4.578, 7.491], [4.389, 8.449, 6.403], [5.712, 3.369, 7.702], [5.912, 7.598, 12.646], [4.346, 0.053, 23.257], [2.247, 5.265, 19.856], [5.818, 0.054, 21.872], [2.898, 10.48, 19.516], [3.053, 8.81, 23.629], [8.338, 7.052, 21.678], [4.069, 1.496, 18.873], [7.122, 8.779, 20.113], [3.299, 3.419, 19.48], [8.341, 3.553, 21.679], [9.364, 9.138, 18.934], [4.346, 3.554, 23.26], [6.93, 5.306, 22.164], [4.531, 5.544, 14.257], [0.866, 5.268, 18.07], [5.813, 7.054, 21.87], [0.247, 1.803, 23.68], [0.246, 8.805, 23.683], [0.498, 1.982, 18.429], [10.231, 6.782, 18.81], [8.332, 3.433, 19.609], [6.975, 1.843, 19.991], [6.978, 5.102, 15.872], [3.092, 0.054, 21.672], [5.494, 8.802, 23.685], [1.714, 8.72, 20.024], [9.598, 3.553, 23.26], [2.719, 1.154, 15.56], [1.679, 5.308, 22.158], [1.878, 1.914, 20.085], [10.192, 3.944, 19.08], [4.979, 6.478, 19.133], [1.683, 1.805, 22.157], [0.562, 7.057, 21.867], [5.068, 3.833, 18.663], [6.933, 1.804, 22.165], [6.5, 2.978, 12.836], [9.405, 1.546, 19.483], [6.572, 1.364, 14.091], [8.373, 7.239, 19.512], [5.818, 3.554, 21.873], [7.486, 5.326, 19.941], [1.682, 8.806, 22.156], [0.567, 0.055, 21.866], [0.244, 5.305, 23.683], [5.491, 5.305, 23.686], [2.096, 7.033, 17.767], [6.022, 5.497, 17.75], [9.596, 7.054, 23.26], [8.344, 0.048, 21.68], [8.849, 4.636, 14.172], [5.411, 7.725, 16.154], [10.219, 2.295, 16.677], [8.017, 0.02, 19.52], [3.09, 3.556, 21.676], [9.6, 0.051, 23.259], [8.304, 5.306, 23.634], [8.307, 1.806, 23.635], [0.587, 8.631, 17.971], [3.05, 5.31, 23.629], [4.869, 3.126, 15.584], [1.287, 0.088, 18.255], [6.931, 8.804, 22.163], [3.086, 7.063, 21.674], [0.565, 3.556, 21.868], [3.054, 1.807, 23.628], [4.343, 7.056, 23.258], [5.494, 1.804, 23.686], [3.281, 7.23, 19.501], [7.138, 0.066, 17.739], [8.304, 8.803, 23.636], [8.793, 3.756, 15.964], [3.845, 3.167, 12.016], [0.357, 2.924, 14.131], [4.405, 5.87, 11.411], [7.568, 3.654, 17.777], [1.545, 2.655, 15.667], [5.799, 1.943, 17.415], [7.954, 7.439, 14.309], [7.296, 8.764, 16.118], [10.265, 9.591, 13.86], [0.602, 4.973, 13.596], [0.148, 1.165, 13.244], [3.35, 7.466, 15.544], [10.42, 4.982, 16.375], [2.024, 3.422, 17.879], [7.453, 7.044, 17.803], [6.779, 5.538, 13.727], [1.532, 8.979, 16.096], [9.712, 8.472, 16.282], [4.176, 5.401, 16.742], [3.964, 9.026, 18.826], [7.515, 2.152, 15.585], [8.259, 8.706, 12.486]]}, "run_times": ["melt and quench of 2 cells with the learned potential PET-MAD, 64 runs (166 atoms): 3,061 to 6,061 s each on 4 vCPUs (AMD EPYC, Intel Xeon).", "r²SCAN relaxation, 127 runs (166 atoms): 162 to 914 s each on 16 vCPUs (AMD EPYC, Intel Xeon).", "HSE06 single point, 4 runs (166 atoms): 492 to 948 s each on 16 vCPUs (AMD EPYC, Intel Xeon)."]}